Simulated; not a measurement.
{"formula": "(NH4)2MnF6", "space_group": "P6_3mc", "property": "Bader charges", "method": {"name": "r²SCAN+U+rVV10 (U = 1.7 eV on Mn), with Bader's analysis of the density", "program": "our DFT code", "known_error": "In our tests on over 100 crystals, our DFT code's and VASP's mean charges of an element differed by 0.01 e in the median, and by about 0.3 e at most, in perchlorates, where our DFT code's match a calculation with all the electrons."}, "notes": ["A Bader charge is not an oxidation state: in a salt it's usually smaller, and in an alloy it also counts how the atoms share the space.", "Our own script averages the atoms' charges, and gives any maximum of the density on a bond between two like atoms of a non-metal or metalloid to those atoms.", "The remaining notes are on the crystal's structure and ground state.", "In our tests on five chlorides and bromides, the gap in r²SCAN with a U was up to 1.5 eV too narrow. We have tested no fluoride, whose gap may be several eV too narrow.", "r²SCAN+U+rVV10 can choose the wrong magnetic order, or give one to a crystal that really has none."], "caution": "The crystal's structure or ground state is in some doubt; see the notes after the results.", "structure": {"cell": {"a": 5.769, "c": 9.279}, "sites": [["N", "2a", 0, 0, 0], ["N", "2b", "1/3", "2/3", 0.2286], ["H", "2a", 0, 0, 0.3898], ["H", "2b", "1/3", "2/3", 0.3386], ["H", "6c", 0.0967, 0.9033, 0.5362], ["H", "6c", 0.4294, 0.5706, 0.1912], ["Mn", "2b", "1/3", "2/3", 0.8562], ["F", "6c", 0.1844, 0.8156, 0.744], ["F", "6c", 0.4817, 0.5183, 0.9687]], "relaxed_in": "r²SCAN+U+rVV10 (U = 1.7 eV on Mn)", "starting_structure": "a calculated one from the Materials Project"}, "values": {"mean_charges_e": {"N": -1.13, "H": 0.51, "Mn": 2.26, "F": -0.68}, "mean_basin_volumes_Å3": {"N": 13.2, "H": 2.3, "Mn": 6.1, "F": 13.8}}, "ground_state": {"method": "r²SCAN+U+rVV10", "program": "our DFT code", "energy_above_hull_meV_per_atom": 31, "magnetic_order": "ferromagnetic", "kind_of_order_is_decided_in_this_method": false}, "notes_on_the_results": {"notes": ["The remaining notes are on the crystal's structure and ground state.", "The magnetic order is undecided, since the lowest states are too close to rank with confidence.", "The gap depends on the order: in r²SCAN+U+rVV10 and on the same k-points, another state, with opposed spins and no net moment, has a gap that is 0.06 eV wider."]}, "run_times": {"this_property": ["Our DFT code, r²SCAN+U+rVV10 single point with Bader charges (34 atoms, 192 k-points, spin-polarised): 32 s on 16 vCPUs (AMD EPYC)."]}}